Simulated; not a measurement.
{"material": "WIr on AlP(001)", "family": "metallic compounds on III–V and II–VI semiconductors", "design": {"semiconductor": "AlP", "face": "(001)", "contact": "WIr"}, "name": "WIr on AlP(001)", "semiconductor": "AlP", "semiconductor_face": "(001)", "contact": "WIr", "contact_structure": "relaxed from COD 1523681", "contact_space_group": "Pmma", "spin": "none, so any magnetic order is left out", "terminating_element": null, "segregated_element": null, "method": "Periodic cells of alternating semiconductor and contact, each with two interfaces and its own orientation of the contact, which takes the strain. The learned potential PET-MAD chose each cell's endings and arrangement. Our DFT code then relaxed all but the semiconductor's middle in r²SCAN (PAW, 480 eV). A barrier joins r²SCAN's Fermi level to the bulk's HSE06 band edges through the electrostatic potential in that middle, with spin–orbit coupling in the valence edge. It and the interface energy are means of the cell's two interfaces. The interface energy is against the bulk semiconductor and the strained contact, whose strain energy is the learned potential's, at the chemical potentials given, and against the pure element for any added atoms. A relaxation has settled once its forces are under 0.12 eV/Å and the next step promises under 0.03 eV, or once they are under 0.35 eV/Å and two steps have gained under 0.03 eV.", "check_against_measurements": {"summary": "This method failed its comparison with measurements on such contacts. Against 47 published barriers of cleanly laid contacts on III–V crystals, nearly all pure metals and two on an antimony-covered face, it was 0.30 eV off (root mean square), and 0.19 eV too low on average. The difference between two contacts on one crystal was 0.22 eV off, which is worse than the 0.17 eV of predicting none, though the difference between two semiconductors under one metal did beat that. These compounds, the ordered alloys and interface energies are unchecked. So these values are this method's, and aren't known to be a real contact's.", "properties": {}}, "notes": ["every interface is clean and at 0 K; the search lets the outer 3 to 4 Å of each crystal mix, which for a reactive metal can take up most or all of the contact, as that may be only 11 Å thick", "the search is short and can miss the lowest arrangement, and the barriers have no image lowering or band bending", "the k-mesh is shifted to leave out the zone's centre, so states at a band's very edge aren't sampled; a negative barrier means that the Fermi level lies in the band, and its size is rough", "VASP supplied the band edges' small steps from the k-mesh to the true extrema, and the spin–orbit shift"], "caution": "Some of these results are doubtful; see the notes after them.", "electron_barrier_eV": 0.83, "hole_barrier_eV": 1.43, "hse06_band_gap_eV": 2.26, "interface_energy_J_per_m2": 1.09, "values_are": "means over the cells", "cells_without_a_result": 0, "barrier_standard_error_eV": 0.1, "barrier_standard_error_is": "from the difference between a cell's two interfaces", "chemical_potentials_against_the_elements_eV": {"Al": -0.75, "P": -0.75, "W": -0.3, "Ir": -0.3}, "cells": [{"contact_face": "(001)", "contact_strains_percent": [4.5, -0.4], "area_angstrom2": 89.8, "formula": "Al54Ir45P48W28", "electron_barrier_eV": 0.83, "hole_barrier_eV": 1.43, "interface_energy_J_per_m2": 1.0, "depth_of_the_deepest_atom_whose_bonding_differs_from_the_bulks_angstrom": 4.1, "k_mesh": [6, 2, 1], "largest_force_eV_per_angstrom": 0.194, "relaxation_settled": true, "thickest_mixed_layer_angstrom": 2.2, "contact_atoms": 73, "contact_atoms_over_3.6_angstrom_from_the_semiconductors": 32, "structure_from_the_learned_potential": {"lattice_angstrom": [[3.869, 3.869, 0.0], [-11.608, 11.608, 0.0], [3.182, -3.194, 34.678]], "species": ["W", "W", "W", "W", "W", "W", "W", "Ir", "Ir", "Ir", "Ir", "Ir", "Ir", "Ir", "Ir", "Ir", "Ir", "Ir", "Ir", "Ir", "Ir", "Al", "Al", "Al", "Al", "Al", "Al", "Ir", "P", "P", "P", "P", "P", "P", "Al", "Al", "Al", "Al", "Al", "Al", "P", "P", "P", "P", "P", "P", "Al", "Al", "Al", "Al", "Al", "Al", "P", "P", "P", "P", "P", "P", "Al", "Al", "Al", "Al", "Al", "Al", "P", "P", "P", "P", "P", "P", "Al", "Al", "Al", "Al", "Al", "Al", "P", "P", "P", "P", "P", "P", "Al", "Al", "Al", "Al", "Al", "Al", "P", "P", "P", "P", "P", "P", "Al", "Al", "Al", "Al", "Al", "Al", "P", "P", "P", "P", "P", "P", "Al", "Al", "Al", "Al", "Al", "Al", "Ir", "P", "P", "P", "P", "P", "P", "Ir", "Al", "Al", "Al", "Ir", "Al", "Al", "Al", "Ir", "Ir", "Ir", "Ir", "Ir", "Ir", "Ir", "Ir", "Ir", "Ir", "Ir", "Ir", "Ir", "W", "W", "W", "W", "W", "W", "W", "W", "W", "W", "W", "W", "W", "W", "Ir", "Ir", "Ir", "Ir", "Ir", "Ir", "Ir", "Ir", "Ir", "Ir", "Ir", "Ir", "Ir", "Ir", "W", "W", "W", "W", "W", "W", "W"], "cartesian_positions_angstrom": [[1.148, 5.938, -14.821], [-1.627, 6.457, -14.82], [-4.383, 7.04, -14.79], [-8.804, 12.579, -14.759], [-7.151, 7.626, -14.755], [0.032, 1.493, -14.766], [-6.041, 12.04, -14.717], [-2.45, 8.95, -14.186], [-5.182, 9.596, -14.131], [-3.568, 4.546, -14.195], [-7.99, 10.085, -14.095], [-0.761, 4.005, -14.154], [-6.907, 14.5, -14.101], [1.917, 3.45, -14.102], [-5.758, 7.299, -12.53], [-0.161, 6.307, -12.459], [-2.997, 6.748, -12.446], [1.303, 1.198, -12.388], [-1.373, 1.806, -12.415], [-7.519, 12.312, -12.347], [-4.553, 11.753, -12.141], [-3.879, 8.983, -12.062], [-6.487, 10.031, -12.04], [-2.145, 4.309, -12.065], [-9.4, 10.393, -11.963], [-1.124, 8.544, -12.001], [3.19, 3.298, -11.918], [0.486, 3.785, -11.72], [0.103, 1.959, -10.408], [-3.778, 5.921, -10.348], [-7.697, 13.414, -10.246], [0.042, 5.548, -10.262], [-7.889, 9.31, -10.234], [-4.017, 10.307, -10.206], [-5.787, 5.98, -9.038], [-1.869, 1.882, -8.963], [-9.634, 13.472, -8.921], [-5.871, 9.69, -8.87], [-1.908, 5.744, -8.892], [-5.88, 13.536, -8.788], [-1.921, 7.812, -7.665], [1.955, 3.829, -7.564], [-1.918, 3.814, -7.531], [-9.689, 11.603, -7.484], [-5.767, 7.775, -7.502], [-5.874, 11.594, -7.464], [-3.874, 11.604, -6.155], [-7.775, 11.608, -6.105], [-3.882, 3.873, -6.19], [-3.809, 7.751, -6.174], [-0.026, -0.003, -6.141], [0.018, 3.865, -6.166], [-7.738, 9.673, -4.788], [-7.738, 13.542, -4.788], [-3.869, 5.804, -4.788], [-3.869, 9.673, -4.788], [0.0, 1.935, -4.788], [0.0, 5.804, -4.788], [-1.935, 9.673, -3.42], [-5.804, 9.673, -3.42], [1.935, 5.804, -3.42], [-1.935, 5.804, -3.42], [-5.804, 13.542, -3.42], [-9.673, 13.542, -3.42], [-5.804, 7.738, -2.052], [-5.804, 11.608, -2.052], [-1.935, 3.869, -2.052], [-1.935, 7.738, -2.052], [-9.673, 11.608, -2.052], [1.935, 3.869, -2.052], [-3.869, 3.869, -0.684], [-3.869, 7.738, -0.684], [0.0, 0.0, -0.684], [0.0, 3.869, -0.684], [-7.738, 7.738, -0.684], [-7.738, 11.608, -0.684], [-3.869, 5.804, 0.684], [-3.869, 9.673, 0.684], [0.0, 1.935, 0.684], [0.0, 5.804, 0.684], [-7.738, 9.673, 0.684], [-7.738, 13.542, 0.684], [1.935, 5.804, 2.052], [-1.935, 5.804, 2.052], [-5.804, 13.542, 2.052], [1.935, 1.935, 2.052], [-5.804, 5.804, 2.052], [-5.804, 9.673, 2.052], [-1.935, 3.869, 3.42], [-1.935, 7.738, 3.42], [-9.673, 11.608, 3.42], [1.935, 3.869, 3.42], [-5.804, 7.738, 3.42], [-5.804, 11.608, 3.42], [0.0, 0.0, 4.788], [0.0, 3.869, 4.788], [-7.738, 7.738, 4.788], [-7.738, 11.608, 4.788], [-3.869, 3.869, 4.788], [-3.869, 7.738, 4.788], [0.015, 1.965, 6.227], [-0.102, 5.816, 6.065], [-7.639, 9.651, 6.159], [-7.743, 13.51, 6.244], [-3.946, 5.827, 6.105], [-3.855, 9.647, 6.173], [-2.047, 2.269, 7.269], [-2.018, 5.979, 7.388], [-5.72, 13.339, 7.454], [-5.81, 5.775, 7.545], [-5.744, 9.545, 7.579], [1.017, 1.876, 8.43], [-8.094, 13.234, 8.634], [-2.218, 4.137, 8.694], [-9.362, 11.368, 8.865], [-1.875, 7.721, 8.916], [-5.459, 11.472, 8.952], [-5.84, 7.607, 9.037], [1.945, 5.03, 9.286], [1.573, 3.188, 10.4], [-3.884, 4.47, 10.478], [-0.937, 3.965, 10.605], [-7.367, 14.415, 10.679], [-3.741, 11.335, 10.636], [-8.444, 9.892, 10.677], [-5.623, 9.477, 10.673], [-2.88, 8.904, 10.68], [-0.38, 1.388, 10.962], [-6.501, 11.899, 10.98], [-9.25, 12.324, 11.084], [-2.029, 6.412, 11.066], [-4.84, 6.916, 11.072], [0.791, 5.828, 11.116], [-2.571, 4.17, 12.731], [-7.034, 9.61, 12.754], [-4.232, 9.181, 12.766], [0.217, 3.544, 12.785], [2.91, 3.003, 12.805], [-1.448, 8.589, 12.784], [-9.802, 10.192, 12.812], [-5.113, 11.595, 13.407], [-6.164, 7.181, 13.421], [-3.404, 6.644, 13.428], [-1.743, 1.665, 13.43], [-7.863, 12.122, 13.462], [-0.697, 6.074, 13.448], [1.008, 1.073, 13.47], [-3.962, 4.427, 15.103], [-1.213, 3.864, 15.101], [-2.855, 8.844, 15.108], [-8.397, 9.903, 15.119], [-5.627, 9.377, 15.113], [-7.295, 14.337, 15.133], [1.547, 3.312, 15.118], [0.73, 5.807, 15.804], [-0.385, 1.371, 15.809], [-2.033, 6.359, 15.826], [-3.697, 11.31, 15.82], [-4.801, 6.91, 15.817], [-6.459, 11.846, 15.813], [-9.226, 12.411, 15.822], [-2.594, 4.147, 17.51], [0.171, 3.59, 17.486], [-1.483, 8.567, 17.518], [-7.012, 9.642, 17.523], [-4.245, 9.1, 17.531], [-9.768, 10.191, 17.507], [2.94, 3.02, 17.489], [-0.655, 6.081, 18.211], [2.106, 5.523, 18.188], [-3.42, 6.63, 18.232], [-5.085, 11.574, 18.229], [-6.198, 7.153, 18.244], [-7.838, 12.126, 18.209], [1.01, 1.093, 18.181]]}, "structure_relaxed_in_r2scan": {"lattice_angstrom": [[3.869, 3.869, 0.0], [-11.608, 11.608, 0.0], [3.116, -3.182, 34.627]], "species": ["W", "W", "W", "W", "W", "W", "W", "Ir", "Ir", "Ir", "Ir", "Ir", "Ir", "Ir", "Ir", "Ir", "Ir", "Ir", "Ir", "Ir", "Ir", "Al", "Al", "Al", "Al", "Al", "Al", "Ir", "P", "P", "P", "P", "P", "P", "Al", "Al", "Al", "Al", "Al", "Al", "P", "P", "P", "P", "P", "P", "Al", "Al", "Al", "Al", "Al", "Al", "P", "P", "P", "P", "P", "P", "Al", "Al", "Al", "Al", "Al", "Al", "P", "P", "P", "P", "P", "P", "Al", "Al", "Al", "Al", "Al", "Al", "P", "P", "P", "P", "P", "P", "Al", "Al", "Al", "Al", "Al", "Al", "P", "P", "P", "P", "P", "P", "Al", "Al", "Al", "Al", "Al", "Al", "P", "P", "P", "P", "P", "P", "Al", "Al", "Al", "Al", "Al", "Al", "Ir", "P", "P", "P", "P", "P", "P", "Ir", "Al", "Al", "Al", "Ir", "Al", "Al", "Al", "Ir", "Ir", "Ir", "Ir", "Ir", "Ir", "Ir", "Ir", "Ir", "Ir", "Ir", "Ir", "Ir", "W", "W", "W", "W", "W", "W", "W", "W", "W", "W", "W", "W", "W", "W", "Ir", "Ir", "Ir", "Ir", "Ir", "Ir", "Ir", "Ir", "Ir", "Ir", "Ir", "Ir", "Ir", "Ir", "W", "W", "W", "W", "W", "W", "W"], "cartesian_positions_angstrom": [[1.276, 5.918, -14.807], [-1.585, 6.375, -14.75], [-4.328, 6.964, -14.73], [-8.672, 12.564, -14.7], [-7.033, 7.563, -14.66], [0.078, 1.397, -14.699], [-5.96, 11.964, -14.661], [-2.352, 8.911, -14.125], [-5.094, 9.512, -14.106], [-3.477, 4.49, -14.165], [-7.9, 10.044, -14.076], [-0.674, 3.944, -14.139], [-6.812, 14.45, -14.051], [2.002, 3.393, -14.042], [-5.632, 7.294, -12.417], [-0.07, 6.237, -12.462], [-2.903, 6.694, -12.386], [1.392, 1.147, -12.296], [-1.299, 1.773, -12.35], [-7.454, 12.229, -12.267], [-4.456, 11.724, -12.114], [-3.752, 8.967, -11.999], [-6.374, 9.922, -12.022], [-2.023, 4.288, -12.04], [-9.332, 10.334, -11.941], [-1.033, 8.455, -11.963], [3.277, 3.254, -11.877], [0.596, 3.767, -11.644], [0.115, 1.902, -10.416], [-3.903, 5.95, -10.326], [-7.64, 13.382, -10.199], [-0.019, 5.551, -10.234], [-7.858, 9.354, -10.231], [-4.046, 10.292, -10.158], [-5.849, 6.005, -9.0], [-1.903, 1.868, -8.977], [-9.6, 13.47, -8.94], [-5.887, 9.684, -8.844], [-1.985, 5.79, -8.91], [-5.826, 13.53, -8.765], [-1.944, 7.826, -7.652], [1.944, 3.821, -7.573], [-1.932, 3.825, -7.566], [-9.691, 11.613, -7.485], [-5.786, 7.781, -7.465], [-5.87, 11.59, -7.449], [-3.882, 11.603, -6.143], [-7.779, 11.613, -6.108], [-3.89, 3.871, -6.205], [-3.819, 7.751, -6.168], [-0.032, -0.005, -6.151], [-0.001, 3.866, -6.183], [-7.738, 9.673, -4.788], [-7.738, 13.542, -4.788], [-3.869, 5.804, -4.788], [-3.869, 9.673, -4.788], [0.0, 1.935, -4.788], [0.0, 5.804, -4.788], [-1.935, 9.673, -3.42], [-5.804, 9.673, -3.42], [1.935, 5.804, -3.42], [-1.935, 5.804, -3.42], [-5.804, 13.542, -3.42], [-9.673, 13.542, -3.42], [-5.804, 7.738, -2.052], [-5.804, 11.608, -2.052], [-1.935, 3.869, -2.052], [-1.935, 7.738, -2.052], [-9.673, 11.608, -2.052], [1.935, 3.869, -2.052], [-3.869, 3.869, -0.684], [-3.869, 7.738, -0.684], [0.0, 0.0, -0.684], [0.0, 3.869, -0.684], [-7.738, 7.738, -0.684], [-7.738, 11.608, -0.684], [-3.869, 5.804, 0.684], [-3.869, 9.673, 0.684], [0.0, 1.935, 0.684], [0.0, 5.804, 0.684], [-7.738, 9.673, 0.684], [-7.738, 13.542, 0.684], [1.935, 5.804, 2.052], [-1.935, 5.804, 2.052], [-5.804, 13.542, 2.052], [1.935, 1.935, 2.052], [-5.804, 5.804, 2.052], [-5.804, 9.673, 2.052], [-1.935, 3.869, 3.42], [-1.935, 7.738, 3.42], [-9.673, 11.608, 3.42], [1.935, 3.869, 3.42], [-5.804, 7.738, 3.42], [-5.804, 11.608, 3.42], [0.0, 0.0, 4.788], [0.0, 3.869, 4.788], [-7.738, 7.738, 4.788], [-7.738, 11.608, 4.788], [-3.869, 3.869, 4.788], [-3.869, 7.738, 4.788], [-0.028, 1.954, 6.23], [-0.124, 5.819, 6.059], [-7.63, 9.651, 6.164], [-7.679, 13.516, 6.214], [-3.964, 5.829, 6.105], [-3.866, 9.648, 6.164], [-2.082, 2.312, 7.259], [-2.034, 6.02, 7.386], [-5.699, 13.31, 7.48], [-5.832, 5.779, 7.544], [-5.735, 9.546, 7.605], [0.823, 1.828, 8.513], [-8.295, 13.368, 8.482], [-2.165, 4.181, 8.673], [-9.23, 11.387, 8.88], [-1.839, 7.744, 8.916], [-5.429, 11.463, 8.991], [-5.816, 7.585, 9.044], [1.913, 5.093, 9.304], [1.62, 3.2, 10.374], [-3.866, 4.386, 10.467], [-0.938, 3.961, 10.605], [-7.37, 14.325, 10.662], [-3.699, 11.355, 10.667], [-8.376, 9.91, 10.701], [-5.603, 9.44, 10.705], [-2.882, 8.902, 10.69], [-0.332, 1.387, 10.941], [-6.417, 11.891, 11.069], [-9.226, 12.314, 11.045], [-2.046, 6.394, 11.049], [-4.82, 6.892, 11.075], [0.811, 5.763, 11.164], [-2.562, 4.166, 12.739], [-7.009, 9.64, 12.795], [-4.224, 9.156, 12.794], [0.228, 3.544, 12.792], [2.927, 3.022, 12.818], [-1.444, 8.577, 12.806], [-9.768, 10.216, 12.819], [-5.077, 11.598, 13.433], [-6.15, 7.21, 13.423], [-3.395, 6.657, 13.432], [-1.671, 1.724, 13.447], [-7.815, 12.18, 13.431], [-0.709, 6.064, 13.418], [1.017, 1.074, 13.473], [-3.928, 4.392, 15.105], [-1.191, 3.833, 15.113], [-2.839, 8.781, 15.122], [-8.388, 9.853, 15.135], [-5.611, 9.329, 15.142], [-7.301, 14.289, 15.132], [1.574, 3.254, 15.132], [0.75, 5.776, 15.79], [-0.362, 1.331, 15.803], [-2.003, 6.33, 15.817], [-3.663, 11.285, 15.82], [-4.772, 6.868, 15.811], [-6.448, 11.812, 15.812], [-9.198, 12.382, 15.803], [-2.58, 4.129, 17.523], [0.199, 3.591, 17.502], [-1.457, 8.553, 17.523], [-6.986, 9.618, 17.551], [-4.232, 9.075, 17.538], [-9.745, 10.169, 17.518], [2.968, 2.995, 17.519], [-0.617, 6.086, 18.21], [2.155, 5.548, 18.17], [-3.391, 6.63, 18.226], [-5.068, 11.556, 18.215], [-6.187, 7.112, 18.244], [-7.82, 12.107, 18.203], [1.05, 1.103, 18.164]]}}, {"contact_face": "(001)", "contact_strains_percent": [2.4, -1.1], "area_angstrom2": 74.9, "formula": "Al45Ir39P43W24", "electron_barrier_eV": 0.88, "hole_barrier_eV": 1.38, "interface_energy_J_per_m2": 1.15, "rough_electron_barriers_at_the_semiconductors_upper_and_lower_faces_from_the_field_in_its_middle_eV": [1.16, 0.61], "k_mesh": [6, 2, 1], "largest_force_eV_per_angstrom": 0.06, "relaxation_settled": true, "thickest_mixed_layer_angstrom": 2.0, "contact_atoms": 63, "contact_atoms_over_3.6_angstrom_from_the_semiconductors": 29, "structure_from_the_learned_potential": {"lattice_angstrom": [[3.869, 3.869, 0.0], [-11.608, 7.738, 0.0], [3.262, -2.834, 35.66]], "species": ["W", "W", "W", "W", "W", "W", "Ir", "Ir", "Ir", "Ir", "Ir", "Ir", "Ir", "Ir", "Ir", "Ir", "Ir", "Ir", "Al", "Al", "Al", "Al", "Al", "Ir", "P", "P", "P", "P", "P", "Ir", "Al", "Al", "Al", "Al", "Al", "P", "P", "P", "P", "P", "Al", "Al", "Al", "Al", "Al", "P", "P", "P", "P", "P", "Al", "Al", "Al", "Al", "Al", "P", "P", "P", "P", "P", "Al", "Al", "Al", "Al", "Al", "P", "P", "P", "P", "P", "Al", "Al", "Al", "Al", "Al", "P", "P", "P", "P", "P", "Al", "Al", "Al", "Al", "Al", "P", "P", "P", "P", "P", "Al", "Al", "Al", "Al", "Al", "P", "P", "P", "P", "P", "Al", "Al", "Al", "Al", "Ir", "Al", "Ir", "P", "P", "Ir", "P", "Ir", "Ir", "Ir", "Ir", "Ir", "Ir", "Ir", "Ir", "Ir", "Ir", "W", "W", "W", "W", "W", "W", "W", "W", "W", "W", "W", "W", "Ir", "Ir", "Ir", "Ir", "Ir", "Ir", "Ir", "Ir", "Ir", "Ir", "Ir", "Ir", "W", "W", "W", "W", "W", "W"], "cartesian_positions_angstrom": [[-4.957, 4.678, -14.924], [-3.014, 6.606, -14.925], [-8.174, 7.92, -14.936], [-6.254, 9.861, -14.927], [0.24, 3.378, -14.896], [-1.69, 1.425, -14.874], [-2.345, 4.023, -14.322], [-0.403, 5.967, -14.28], [-5.576, 7.252, -14.296], [-7.539, 5.356, -14.289], [-10.713, 8.549, -14.192], [-8.84, 10.475, -14.16], [-1.995, 7.531, -12.61], [-0.815, 2.529, -12.528], [-9.155, 6.986, -12.531], [-3.866, 5.594, -12.524], [-7.103, 8.722, -12.529], [1.158, 4.367, -12.493], [-4.637, 8.269, -12.163], [-1.375, 5.003, -12.136], [-3.357, 3.146, -12.1], [-6.355, 6.119, -12.076], [-7.796, 11.347, -12.001], [-9.612, 9.605, -11.549], [-0.121, 1.637, -10.495], [-8.354, 6.544, -10.382], [0.249, 5.506, -10.316], [-7.784, 8.761, -10.308], [-3.588, 6.187, -10.288], [-3.241, 8.53, -10.153], [1.842, 1.966, -9.024], [-1.716, 5.76, -8.954], [-5.496, 5.968, -8.916], [-1.814, 1.873, -8.842], [-6.044, 9.671, -8.801], [-1.897, 7.76, -7.63], [-1.898, 3.851, -7.549], [-9.768, 7.806, -7.534], [1.955, 3.804, -7.53], [-5.796, 7.773, -7.451], [-11.631, 7.736, -6.118], [-3.808, 7.751, -6.161], [-7.788, 7.731, -6.156], [0.01, 3.859, -6.15], [-3.847, 3.878, -6.176], [0.0, 1.935, -4.788], [-7.738, 5.804, -4.788], [-7.738, 9.673, -4.788], [0.0, 5.804, -4.788], [-3.869, 5.804, -4.788], [-5.804, 9.673, -3.42], [-1.935, 5.804, -3.42], [-5.804, 5.804, -3.42], [-9.673, 9.673, -3.42], [-1.935, 1.935, -3.42], [-9.673, 7.738, -2.052], [-5.804, 3.869, -2.052], [-5.804, 7.738, -2.052], [1.935, 3.869, -2.052], [-1.935, 3.869, -2.052], [-3.869, 7.738, -0.684], [0.0, 3.869, -0.684], [-3.869, 3.869, -0.684], [-7.738, 7.738, -0.684], [0.0, 0.0, -0.684], [-7.738, 5.804, 0.684], [0.0, 5.804, 0.684], [-3.869, 5.804, 0.684], [-7.738, 9.673, 0.684], [0.0, 1.935, 0.684], [-1.935, 5.804, 2.052], [-9.673, 9.673, 2.052], [-1.935, 1.935, 2.052], [-5.804, 5.804, 2.052], [-5.804, 9.673, 2.052], [-5.804, 3.869, 3.42], [1.935, 3.869, 3.42], [-1.935, 3.869, 3.42], [-5.804, 7.738, 3.42], [-9.673, 7.738, 3.42], [0.0, 3.869, 4.788], [-7.738, 7.738, 4.788], [0.0, 0.0, 4.788], [-3.869, 3.869, 4.788], [-3.869, 7.738, 4.788], [-0.002, 5.804, 6.132], [-7.7, 9.662, 6.211], [-0.025, 1.925, 6.19], [-3.886, 5.809, 6.127], [-7.749, 5.815, 6.143], [-1.949, 5.736, 7.471], [-5.814, 5.934, 7.509], [-9.67, 9.624, 7.544], [-1.992, 2.011, 7.565], [-5.738, 9.622, 7.627], [-5.827, 3.89, 8.577], [1.793, 3.874, 8.802], [-9.369, 7.682, 8.978], [-1.99, 3.924, 8.991], [-5.767, 7.739, 9.091], [0.027, 0.208, 9.755], [-4.107, 3.939, 10.114], [-3.634, 7.844, 10.165], [0.526, 3.667, 10.88], [-6.198, 10.422, 11.115], [-8.172, 8.382, 11.246], [-1.882, 3.947, 11.441], [-5.363, 5.529, 11.517], [-2.43, 6.222, 11.59], [-5.709, 7.8, 11.652], [-1.512, 1.643, 11.805], [-0.168, 6.086, 11.868], [0.827, 1.303, 11.908], [-7.609, 5.778, 11.885], [2.827, 3.164, 11.939], [-5.841, 4.087, 13.422], [-3.97, 6.096, 13.434], [-7.138, 9.296, 13.534], [-9.124, 7.367, 13.562], [-0.673, 2.829, 13.661], [1.252, 4.681, 13.692], [-4.583, 8.635, 14.191], [-3.303, 3.467, 14.2], [-1.391, 5.377, 14.22], [-6.527, 6.731, 14.224], [-0.027, 0.214, 14.32], [1.91, 2.148, 14.341], [-8.103, 8.288, 15.947], [0.256, 3.784, 16.01], [-2.96, 7.01, 15.878], [-6.168, 10.224, 15.914], [-1.682, 1.861, 15.946], [-4.894, 5.074, 15.848], [0.917, 1.196, 16.674], [-2.338, 4.438, 16.62], [-5.527, 7.648, 16.618], [2.854, 3.139, 16.673], [-0.401, 6.375, 16.592], [-7.461, 5.708, 16.611], [-9.075, 7.314, 18.356], [-0.712, 2.811, 18.343], [-3.936, 6.044, 18.313], [-7.137, 9.255, 18.357], [1.222, 4.754, 18.342], [-5.868, 4.106, 18.313], [1.881, 2.168, 19.058], [-1.361, 5.396, 19.038], [-4.564, 8.615, 19.084], [-0.052, 0.231, 19.058], [-3.284, 3.464, 19.029], [-6.498, 6.687, 19.074]]}, "structure_relaxed_in_r2scan": {"lattice_angstrom": [[3.869, 3.869, 0.0], [-11.608, 7.738, 0.0], [3.268, -2.849, 35.665]], "species": ["W", "W", "W", "W", "W", "W", "Ir", "Ir", "Ir", "Ir", "Ir", "Ir", "Ir", "Ir", "Ir", "Ir", "Ir", "Ir", "Al", "Al", "Al", "Al", "Al", "Ir", "P", "P", "P", "P", "P", "Ir", "Al", "Al", "Al", "Al", "Al", "P", "P", "P", "P", "P", "Al", "Al", "Al", "Al", "Al", "P", "P", "P", "P", "P", "Al", "Al", "Al", "Al", "Al", "P", "P", "P", "P", "P", "Al", "Al", "Al", "Al", "Al", "P", "P", "P", "P", "P", "Al", "Al", "Al", "Al", "Al", "P", "P", "P", "P", "P", "Al", "Al", "Al", "Al", "Al", "P", "P", "P", "P", "P", "Al", "Al", "Al", "Al", "Al", "P", "P", "P", "P", "P", "Al", "Al", "Al", "Al", "Ir", "Al", "Ir", "P", "P", "Ir", "P", "Ir", "Ir", "Ir", "Ir", "Ir", "Ir", "Ir", "Ir", "Ir", "Ir", "W", "W", "W", "W", "W", "W", "W", "W", "W", "W", "W", "W", "Ir", "Ir", "Ir", "Ir", "Ir", "Ir", "Ir", "Ir", "Ir", "Ir", "Ir", "Ir", "W", "W", "W", "W", "W", "W"], "cartesian_positions_angstrom": [[-4.953, 4.693, -14.931], [-2.996, 6.604, -14.942], [-8.148, 7.921, -14.949], [-6.245, 9.881, -14.938], [0.235, 3.413, -14.933], [-1.678, 1.436, -14.888], [-2.35, 4.034, -14.331], [-0.396, 5.973, -14.277], [-5.564, 7.265, -14.323], [-7.53, 5.37, -14.299], [-10.72, 8.558, -14.222], [-8.836, 10.467, -14.208], [-2.016, 7.558, -12.608], [-0.819, 2.546, -12.56], [-9.149, 7.007, -12.533], [-3.857, 5.599, -12.511], [-7.075, 8.707, -12.531], [1.202, 4.341, -12.518], [-4.634, 8.285, -12.18], [-1.363, 4.995, -12.135], [-3.345, 3.144, -12.074], [-6.342, 6.134, -12.097], [-7.8, 11.302, -12.031], [-9.664, 9.55, -11.508], [-0.172, 1.623, -10.547], [-8.327, 6.535, -10.385], [0.215, 5.512, -10.292], [-7.77, 8.753, -10.329], [-3.618, 6.213, -10.276], [-3.228, 8.52, -10.17], [1.845, 1.948, -9.022], [-1.738, 5.78, -8.943], [-5.516, 5.971, -8.904], [-1.834, 1.853, -8.843], [-6.039, 9.663, -8.808], [-1.893, 7.769, -7.61], [-1.9, 3.844, -7.559], [-9.768, 7.795, -7.541], [1.951, 3.79, -7.527], [-5.811, 7.772, -7.443], [-11.632, 7.736, -6.123], [-3.812, 7.752, -6.161], [-7.799, 7.734, -6.155], [0.004, 3.86, -6.157], [-3.843, 3.874, -6.176], [0.0, 1.935, -4.788], [-7.738, 5.804, -4.788], [-7.738, 9.673, -4.788], [0.0, 5.804, -4.788], [-3.869, 5.804, -4.788], [-5.804, 9.673, -3.42], [-1.935, 5.804, -3.42], [-5.804, 5.804, -3.42], [-9.673, 9.673, -3.42], [-1.935, 1.935, -3.42], [-9.673, 7.738, -2.052], [-5.804, 3.869, -2.052], [-5.804, 7.738, -2.052], [1.935, 3.869, -2.052], [-1.935, 3.869, -2.052], [-3.869, 7.738, -0.684], [0.0, 3.869, -0.684], [-3.869, 3.869, -0.684], [-7.738, 7.738, -0.684], [0.0, 0.0, -0.684], [-7.738, 5.804, 0.684], [0.0, 5.804, 0.684], [-3.869, 5.804, 0.684], [-7.738, 9.673, 0.684], [0.0, 1.935, 0.684], [-1.935, 5.804, 2.052], [-9.673, 9.673, 2.052], [-1.935, 1.935, 2.052], [-5.804, 5.804, 2.052], [-5.804, 9.673, 2.052], [-5.804, 3.869, 3.42], [1.935, 3.869, 3.42], [-1.935, 3.869, 3.42], [-5.804, 7.738, 3.42], [-9.673, 7.738, 3.42], [0.0, 3.869, 4.788], [-7.738, 7.738, 4.788], [0.0, 0.0, 4.788], [-3.869, 3.869, 4.788], [-3.869, 7.738, 4.788], [-0.005, 5.806, 6.125], [-7.707, 9.662, 6.204], [-0.031, 1.927, 6.189], [-3.895, 5.81, 6.127], [-7.754, 5.816, 6.143], [-1.95, 5.744, 7.469], [-5.823, 5.935, 7.517], [-9.675, 9.633, 7.544], [-2.003, 2.026, 7.566], [-5.75, 9.616, 7.621], [-5.824, 3.892, 8.578], [1.774, 3.886, 8.789], [-9.391, 7.687, 8.956], [-1.992, 3.943, 8.983], [-5.78, 7.746, 9.089], [0.001, 0.22, 9.761], [-4.093, 3.995, 10.099], [-3.633, 7.807, 10.158], [0.567, 3.673, 10.883], [-6.113, 10.441, 11.058], [-8.13, 8.382, 11.194], [-1.848, 3.952, 11.436], [-5.336, 5.543, 11.532], [-2.404, 6.23, 11.63], [-5.676, 7.818, 11.661], [-1.518, 1.643, 11.783], [-0.13, 6.1, 11.829], [0.813, 1.312, 11.889], [-7.578, 5.766, 11.87], [2.883, 3.116, 11.903], [-5.806, 4.074, 13.391], [-3.958, 6.104, 13.427], [-7.131, 9.28, 13.536], [-9.108, 7.358, 13.547], [-0.67, 2.816, 13.651], [1.267, 4.657, 13.659], [-4.555, 8.631, 14.203], [-3.284, 3.439, 14.217], [-1.361, 5.375, 14.207], [-6.523, 6.731, 14.223], [-0.032, 0.199, 14.315], [1.916, 2.119, 14.324], [-8.095, 8.287, 15.933], [0.274, 3.762, 16.002], [-2.949, 7.015, 15.881], [-6.151, 10.216, 15.912], [-1.669, 1.847, 15.926], [-4.874, 5.064, 15.854], [0.925, 1.184, 16.674], [-2.319, 4.427, 16.618], [-5.514, 7.639, 16.623], [2.865, 3.126, 16.667], [-0.384, 6.361, 16.605], [-7.449, 5.705, 16.613], [-9.059, 7.309, 18.347], [-0.7, 2.807, 18.34], [-3.921, 6.038, 18.313], [-7.122, 9.251, 18.352], [1.236, 4.745, 18.344], [-5.858, 4.103, 18.317], [1.896, 2.155, 19.047], [-1.34, 5.397, 19.028], [-4.555, 8.605, 19.082], [-0.043, 0.216, 19.054], [-3.269, 3.455, 19.011], [-6.496, 6.676, 19.058]]}}, {"contact_face": "(001)", "contact_strains_percent": [4.2, -2.9], "area_angstrom2": 74.9, "formula": "Al47Ir36P42W24", "electron_barrier_eV": 0.78, "hole_barrier_eV": 1.48, "interface_energy_J_per_m2": 1.12, "rough_electron_barriers_at_the_semiconductors_upper_and_lower_faces_from_the_field_in_its_middle_eV": [0.87, 0.7], "k_mesh": [4, 4, 1], "largest_force_eV_per_angstrom": 0.111, "relaxation_settled": true, "thickest_mixed_layer_angstrom": 0.2, "contact_atoms": 60, "contact_atoms_over_3.6_angstrom_from_the_semiconductors": 27, "structure_from_the_learned_potential": {"lattice_angstrom": [[3.869, 7.738, 0.0], [-7.738, 3.869, 0.0], [1.12, -1.779, 35.369]], "species": ["W", "W", "W", "W", "W", "W", "Ir", "Ir", "Ir", "Ir", "Ir", "Ir", "Ir", "Ir", "Ir", "Ir", "Ir", "P", "Ir", "Al", "Al", "Al", "Al", "P", "Al", "P", "Al", "Al", "Al", "Al", "P", "P", "P", "P", "P", "Al", "Al", "Al", "Al", "Al", "Al", "P", "P", "P", "P", "P", "Al", "Al", "Al", "Al", "Al", "P", "P", "P", "P", "P", "Al", "Al", "Al", "Al", "Al", "P", "P", "P", "P", "P", "Al", "Al", "Al", "Al", "Al", "P", "P", "P", "P", "P", "Al", "Al", "Al", "Al", "Al", "P", "P", "P", "P", "P", "Al", "Al", "Al", "Al", "Al", "P", "P", "P", "P", "P", "Al", "Al", "Al", "Al", "Al", "P", "Al", "P", "Al", "Ir", "P", "Ir", "P", "Ir", "Ir", "Ir", "Ir", "Ir", "Ir", "Ir", "Ir", "Ir", "Ir", "W", "W", "W", "W", "W", "W", "W", "W", "W", "W", "W", "W", "Ir", "Ir", "Ir", "Ir", "Ir", "Ir", "Ir", "Ir", "Ir", "Ir", "Ir", "Ir", "W", "W", "W", "W", "W", "W"], "cartesian_positions_angstrom": [[-4.108, 4.884, -13.868], [-0.292, 2.975, -13.891], [-1.547, 10.06, -13.872], [1.008, 5.494, -13.867], [-2.843, 7.483, -13.824], [2.287, 8.101, -13.855], [-4.164, 9.729, -13.223], [-6.734, 4.591, -13.223], [-2.85, 2.595, -13.21], [-0.226, 7.814, -13.211], [-5.412, 7.095, -13.114], [-1.583, 5.228, -13.195], [-4.857, 3.697, -11.434], [-2.198, 8.915, -11.394], [0.382, 4.195, -11.377], [-0.871, 1.663, -11.337], [1.675, 6.668, -11.232], [-6.275, 5.845, -11.235], [-3.455, 6.161, -11.086], [-1.048, 6.726, -11.216], [-3.61, 11.022, -11.066], [-4.655, 8.403, -11.052], [-2.308, 3.86, -11.151], [-0.485, 9.68, -10.063], [1.548, 8.585, -9.602], [0.208, 5.723, -9.563], [-8.037, 6.913, -9.265], [-5.047, 5.583, -9.201], [-2.183, 6.001, -8.888], [-2.486, 9.585, -8.784], [-5.794, 3.903, -7.627], [1.942, 3.675, -7.707], [-1.875, 3.928, -7.65], [-2.024, 7.768, -7.385], [1.944, 7.833, -7.395], [-0.03, 7.739, -6.119], [-3.86, 3.825, -6.22], [-3.966, 7.701, -6.119], [0.069, 0.054, -6.153], [0.022, 3.877, -6.187], [2.393, 5.892, -8.648], [0.0, 9.673, -4.788], [-3.869, 5.804, -4.788], [-3.869, 9.673, -4.788], [0.0, 1.935, -4.788], [0.0, 5.804, -4.788], [1.935, 5.804, -3.42], [-1.935, 1.935, -3.42], [-1.935, 5.804, -3.42], [-1.935, 9.673, -3.42], [-5.804, 5.804, -3.42], [1.935, 7.738, -2.052], [-1.935, 3.869, -2.052], [-1.935, 7.738, -2.052], [-5.804, 3.869, -2.052], [1.935, 3.869, -2.052], [-3.869, 7.738, -0.684], [0.0, 0.0, -0.684], [0.0, 3.869, -0.684], [0.0, 7.738, -0.684], [-3.869, 3.869, -0.684], [-3.869, 9.673, 0.684], [0.0, 1.935, 0.684], [0.0, 5.804, 0.684], [-3.869, 1.935, 0.684], [-3.869, 5.804, 0.684], [-1.935, 5.804, 2.052], [-1.935, 9.673, 2.052], [-5.804, 5.804, 2.052], [1.935, 5.804, 2.052], [-1.935, 1.935, 2.052], [-1.935, 7.738, 3.42], [-5.804, 3.869, 3.42], [1.935, 3.869, 3.42], [1.935, 7.738, 3.42], [-1.935, 3.869, 3.42], [0.0, 3.869, 4.788], [0.0, 7.738, 4.788], [-3.869, 3.869, 4.788], [-3.869, 7.738, 4.788], [0.0, 0.0, 4.788], [0.028, 5.783, 6.167], [-3.87, 1.942, 6.164], [-3.884, 5.809, 6.161], [-3.845, 9.655, 6.176], [-0.036, 1.959, 6.153], [-1.926, 5.784, 7.502], [-5.848, 5.85, 7.501], [-1.91, 9.585, 7.549], [-1.954, 2.03, 7.543], [1.97, 5.787, 7.549], [-5.908, 3.86, 8.804], [1.929, 7.803, 8.829], [-1.775, 7.644, 8.938], [-5.724, 7.719, 8.985], [-2.031, 3.932, 8.987], [3.804, 7.675, 10.225], [-4.167, 4.317, 10.267], [0.0, 4.226, 10.291], [-3.643, 7.287, 10.322], [0.222, 7.511, 10.44], [3.012, 6.157, 11.874], [-5.654, 7.558, 12.198], [-0.91, 8.748, 12.202], [-2.867, 2.948, 12.2], [0.747, 5.87, 12.237], [0.591, 1.143, 12.286], [-3.919, 5.683, 12.282], [-1.609, 5.451, 12.386], [-5.381, 3.229, 12.46], [-3.143, 8.436, 12.542], [2.162, 8.4, 12.564], [-0.439, 3.294, 12.561], [-1.086, 7.023, 14.14], [0.174, 9.531, 14.258], [-6.174, 6.277, 14.26], [-3.612, 11.462, 14.311], [-2.377, 4.409, 14.317], [-5.037, 8.969, 14.349], [-3.634, 6.761, 14.994], [0.193, 4.67, 14.993], [1.47, 7.3, 15.012], [-1.108, 2.089, 15.017], [-4.885, 4.102, 15.037], [-2.367, 9.281, 15.065], [-6.891, 5.028, 16.658], [-3.005, 3.094, 16.693], [-4.321, 10.201, 16.696], [-0.438, 8.266, 16.672], [-5.6, 7.618, 16.654], [-1.726, 5.703, 16.648], [-4.297, 5.386, 17.377], [-0.436, 3.428, 17.37], [-5.584, 2.808, 17.393], [-1.734, 0.843, 17.385], [-3.011, 7.954, 17.377], [0.833, 6.001, 17.381], [-6.245, 6.334, 19.114], [-2.362, 4.407, 19.112], [-3.66, 11.49, 19.108], [0.202, 9.563, 19.114], [-4.956, 8.901, 19.114], [-1.09, 6.978, 19.119], [-4.94, 4.09, 19.826], [-1.09, 2.135, 19.824], [-2.378, 9.237, 19.811], [1.497, 7.3, 19.803], [-3.662, 6.643, 19.835], [0.21, 4.732, 19.843]]}, "structure_relaxed_in_r2scan": {"lattice_angstrom": [[3.869, 7.738, 0.0], [-7.738, 3.869, 0.0], [1.194, -1.776, 35.373]], "species": ["W", "W", "W", "W", "W", "W", "Ir", "Ir", "Ir", "Ir", "Ir", "Ir", "Ir", "Ir", "Ir", "Ir", "Ir", "P", "Ir", "Al", "Al", "Al", "Al", "P", "Al", "P", "Al", "Al", "Al", "Al", "P", "P", "P", "P", "P", "Al", "Al", "Al", "Al", "Al", "Al", "P", "P", "P", "P", "P", "Al", "Al", "Al", "Al", "Al", "P", "P", "P", "P", "P", "Al", "Al", "Al", "Al", "Al", "P", "P", "P", "P", "P", "Al", "Al", "Al", "Al", "Al", "P", "P", "P", "P", "P", "Al", "Al", "Al", "Al", "Al", "P", "P", "P", "P", "P", "Al", "Al", "Al", "Al", "Al", "P", "P", "P", "P", "P", "Al", "Al", "Al", "Al", "Al", "P", "Al", "P", "Al", "Ir", "P", "Ir", "P", "Ir", "Ir", "Ir", "Ir", "Ir", "Ir", "Ir", "Ir", "Ir", "Ir", "W", "W", "W", "W", "W", "W", "W", "W", "W", "W", "W", "W", "Ir", "Ir", "Ir", "Ir", "Ir", "Ir", "Ir", "Ir", "Ir", "Ir", "Ir", "Ir", "W", "W", "W", "W", "W", "W"], "cartesian_positions_angstrom": [[-4.16, 4.864, -13.867], [-0.363, 2.946, -13.865], [-1.604, 10.044, -13.871], [0.954, 5.478, -13.848], [-2.918, 7.465, -13.814], [2.234, 8.079, -13.86], [-4.214, 9.704, -13.209], [-6.788, 4.549, -13.255], [-2.92, 2.573, -13.218], [-0.291, 7.79, -13.229], [-5.474, 7.092, -13.144], [-1.626, 5.198, -13.183], [-4.92, 3.701, -11.453], [-2.223, 8.898, -11.375], [0.347, 4.11, -11.361], [-0.894, 1.612, -11.382], [1.63, 6.594, -11.204], [-6.264, 5.77, -11.218], [-3.496, 6.124, -11.065], [-1.094, 6.705, -11.215], [-3.662, 10.977, -11.039], [-4.672, 8.35, -11.071], [-2.363, 3.837, -11.162], [-0.466, 9.684, -10.084], [1.513, 8.545, -9.648], [0.12, 5.635, -9.574], [-8.203, 6.81, -9.322], [-5.1, 5.74, -9.111], [-2.224, 5.975, -8.897], [-2.377, 9.632, -8.786], [-5.789, 3.941, -7.611], [2.005, 3.742, -7.635], [-1.878, 3.918, -7.623], [-1.994, 7.77, -7.404], [1.965, 7.814, -7.432], [-0.007, 7.736, -6.138], [-3.859, 3.822, -6.213], [-3.905, 7.717, -6.103], [0.075, 0.055, -6.16], [0.036, 3.889, -6.189], [2.295, 5.884, -8.722], [0.0, 9.673, -4.788], [-3.869, 5.804, -4.788], [-3.869, 9.673, -4.788], [0.0, 1.935, -4.788], [0.0, 5.804, -4.788], [1.935, 5.804, -3.42], [-1.935, 1.935, -3.42], [-1.935, 5.804, -3.42], [-1.935, 9.673, -3.42], [-5.804, 5.804, -3.42], [1.935, 7.738, -2.052], [-1.935, 3.869, -2.052], [-1.935, 7.738, -2.052], [-5.804, 3.869, -2.052], [1.935, 3.869, -2.052], [-3.869, 7.738, -0.684], [0.0, 0.0, -0.684], [0.0, 3.869, -0.684], [0.0, 7.738, -0.684], [-3.869, 3.869, -0.684], [-3.869, 9.673, 0.684], [0.0, 1.935, 0.684], [0.0, 5.804, 0.684], [-3.869, 1.935, 0.684], [-3.869, 5.804, 0.684], [-1.935, 5.804, 2.052], [-1.935, 9.673, 2.052], [-5.804, 5.804, 2.052], [1.935, 5.804, 2.052], [-1.935, 1.935, 2.052], [-1.935, 7.738, 3.42], [-5.804, 3.869, 3.42], [1.935, 3.869, 3.42], [1.935, 7.738, 3.42], [-1.935, 3.869, 3.42], [0.0, 3.869, 4.788], [0.0, 7.738, 4.788], [-3.869, 3.869, 4.788], [-3.869, 7.738, 4.788], [0.0, 0.0, 4.788], [0.014, 5.789, 6.16], [-3.884, 1.946, 6.161], [-3.889, 5.81, 6.158], [-3.858, 9.663, 6.166], [-0.042, 1.957, 6.148], [-1.938, 5.802, 7.508], [-5.854, 5.862, 7.499], [-1.931, 9.616, 7.553], [-1.964, 2.028, 7.54], [1.954, 5.799, 7.541], [-5.931, 3.889, 8.814], [1.898, 7.806, 8.829], [-1.794, 7.675, 8.932], [-5.733, 7.74, 8.964], [-2.022, 3.931, 8.977], [3.775, 7.694, 10.225], [-4.158, 4.285, 10.264], [0.01, 4.218, 10.28], [-3.67, 7.307, 10.306], [0.175, 7.509, 10.427], [3.003, 6.109, 11.796], [-5.614, 7.529, 12.226], [-0.889, 8.732, 12.234], [-2.854, 2.953, 12.181], [0.752, 5.841, 12.221], [0.617, 1.118, 12.334], [-3.85, 5.69, 12.236], [-1.558, 5.4, 12.386], [-5.391, 3.211, 12.437], [-3.143, 8.462, 12.52], [2.207, 8.367, 12.538], [-0.409, 3.25, 12.535], [-1.067, 6.997, 14.156], [0.204, 9.53, 14.254], [-6.159, 6.243, 14.282], [-3.612, 11.443, 14.337], [-2.356, 4.375, 14.31], [-5.022, 8.94, 14.362], [-3.633, 6.72, 14.988], [0.22, 4.656, 14.982], [1.507, 7.304, 15.001], [-1.08, 2.088, 15.03], [-4.878, 4.058, 15.042], [-2.36, 9.239, 15.06], [-6.865, 5.008, 16.677], [-2.987, 3.082, 16.713], [-4.304, 10.176, 16.719], [-0.428, 8.234, 16.676], [-5.59, 7.595, 16.66], [-1.702, 5.679, 16.655], [-4.27, 5.36, 17.379], [-0.422, 3.403, 17.38], [-5.57, 2.772, 17.392], [-1.712, 0.82, 17.387], [-2.998, 7.918, 17.389], [0.854, 5.976, 17.386], [-6.221, 6.308, 19.125], [-2.345, 4.388, 19.128], [-3.643, 11.463, 19.119], [0.226, 9.541, 19.114], [-4.943, 8.875, 19.119], [-1.072, 6.95, 19.125], [-4.931, 4.058, 19.831], [-1.066, 2.108, 19.84], [-2.355, 9.201, 19.821], [1.509, 7.281, 19.795], [-3.643, 6.627, 19.846], [0.234, 4.703, 19.863]]}}], "notes_on_the_results": {"notes": ["the chemical potentials given are in the middle of the range that the two crystals allow; the search could add or remove atoms at those, as if from a reservoir, and the interface energy includes what that gained; had the two crystals been their only source, with pure elements left over, the same cells would give about 1.9 J/m², or less if those elements reacted in turn", "in 2 of its 3 cells the two crystals have mixed, so the interface isn't abrupt: the barrier there is that of the mixed layer found, and not of the contact's own crystal and face, and the interface energy includes the heat of that reaction, as far as this thin cell and short search let it go"]}, "run_times": ["structure search with the learned potential PET-MAD, 9 runs (148 to 200 atoms): 814 to 1,541 s each on 16 vCPUs (AMD EPYC, Intel Xeon).", "r²SCAN relaxation in our DFT code, 3 runs (149 to 175 atoms): 155 to 623 s each on 16 vCPUs (AMD EPYC, Intel Xeon).", "r²SCAN single point in our DFT code (175 atoms): 677 s on 16 vCPUs (AMD EPYC).", "r²SCAN single point in our DFT code, 2 runs (149 to 151 atoms): 137 to 359 s each on 16 vCPUs (AMD EPYC, Intel Xeon)."]}